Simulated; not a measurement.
{"formula": "ZnS", "space_group": "P6_3mc", "property": "refractive index and optical absorption", "method": {"name": "r²SCAN by independent particles, moved to HSE06's gap, without excitons, local fields, phonons or spin–orbit coupling", "program": "dft", "known_error": "In our tests on 54 crystals with direct gaps over 1.2 eV, it missed the refractive index measured below the gap by 3% on average, while Abbe numbers were about a quarter too high, and absorption near the edge was often only half the measured."}, "notes": ["The onsets share the error of HSE06's gap. In our tests on 150 semiconductors to which it gave 1 to 4 eV, HSE06 missed the measured gap by 0.3 eV on average, and was up to about 1 eV too narrow in ionic ones.", "The remaining notes are on the crystal's structure and ground state.", "The gap in r²SCAN is typically 20 to 30% too narrow, by our tests."], "structure": {"cell": {"a": 3.81, "c": 31.135}, "sites": [["Zn", "2a", 0, 0, 0], ["Zn", "2a", 0, 0, 0.2002], ["Zn", "2b", "1/3", "2/3", 0.1001], ["Zn", "2b", "1/3", "2/3", 0.4001], ["Zn", "2b", "1/3", "2/3", 0.8001], ["S", "2a", 0, 0, 0.075], ["S", "2a", 0, 0, 0.2751], ["S", "2b", "1/3", "2/3", 0.1752], ["S", "2b", "1/3", "2/3", 0.475], ["S", "2b", "1/3", "2/3", 0.8751]], "relaxed_in": "r²SCAN", "starting_structure": "a measured one from the Crystallography Open Database"}, "values": {"refractive_index_at_long_wavelengths": 2.28, "electronic_permittivity": 5.21, "refractive_index_at_589_nm": 2.37, "birefringence_at_long_wavelengths": 0.003, "birefringence_at_589_nm": 0.004, "abbe_number": 20, "onset_of_direct_absorption_at_1_per_μm_eV": 3.41, "onset_above_band_gap_eV": 0.03, "onset_of_direct_absorption_at_10_per_μm_eV": 4.6, "direct_absorption_at_589_nm_per_μm": 0, "efficiency_of_an_ideal_solar_cell_0.5_μm_thick_by_direct_absorption_percent": 1.6}, "measured": ["Measured on ZnS (sphalerite, F-43m): electronic permittivity 5.2.", "Measured on ZnS (phase not stated): electronic permittivity 5.14 (298 K).", "Measured on ZnS (phase not stated): electronic permittivity 5.2.", "Measured on ZnS (F-43m): refractive index 2.37 (at 589 nm).", "Measured on ZnS (phase not stated): refractive index 2.3 (visible spectrum).", "Measured on ZnS (F-43m): refractive index 2.3624 (polycrystal, at 600 nm, 295 K).", "Measured on ZnS (wurtzite, P63mc): size of the birefringence 0.004 (single crystal, at 1400 nm).", "Measured on ZnS (wurtzite, P63mc): size of the birefringence 0.02."], "ground_state": {"method": "r²SCAN", "program": "dft", "energy_above_hull_meV_per_atom": 0, "magnetic_order": "none"}, "notes_on_the_results": {"notes": ["Every transition is moved up by 0.67 eV, which makes the least direct gap 3.39 eV, as in HSE06. That is also its band gap.", "The transition across r²SCAN's least direct gap, at Γ, is allowed: its Kane energy 2|p|²/m is 11.11 eV, as a mean over polarisations. That is summed over the 3 transitions within about 0.03 eV of the lowest.", "The polarisations' onsets lie close together: their spread, from where one reaches 1 per μm to where all do, is 0.02 eV.", "Up to 10 eV, the mean ε₂, smoothed, has peaks of 15 at 7.1 eV and 8.9 at 8.8 eV."]}, "run_times": {"this_property": ["HSE06 single point (20 atoms, 36 k-points): 64 s on 16 vCPUs (AMD EPYC).", "r²SCAN single point with independent-particle optics, 2 runs (20 atoms, 64 k-points): 28 s (1 k-point for the optics, 36 empty bands) and 11 min (76 empty bands) on 4 vCPUs (AMD EPYC).", "Together these used 64 vCPU-minutes."]}}